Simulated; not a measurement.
{"material": "amorphous SiO₂/largely crystalline HfO₂ with an oxide layer of Sm", "family": "dipole layers between amorphous silica and largely crystalline hafnia", "design": {"dopant": "Sm", "codopant": null, "share": 50}, "added_cations_1e14_per_cm2": {"Sm": 7.26}, "method": "Learned potentials made this structure. NEP89 quenched the two films, and PET-MAD relaxed them, and then, with every mass set to 25 u, melted the middle of the stack at 5000 K, held it at 3200 K for 4.5 ps, cooled it to 1400 K in 9 ps and then to 100 K, and relaxed it. r²SCAN in our DFT code at 500 eV (PAW, Γ point, dipole correction) then relaxed it for up to 12 steps, towards 0.12 eV/Å. Atoms tagged 0 stayed where the potentials put them, and those tagged 2 moved as one body. The undoped stacks' and crystalline oxides' values were calculated beforehand in our DFT code, with the same PAW files. A threshold shift is the vacuum step of a blank, which is the same stack with a layer of HfO₂, less this stack's. The learned potential is poor for open 4f shells, so it melted Y in place of Sm, and only the DFT relaxation tells the two apart. There Sm is trivalent, with its 4f electrons held in the core, so their levels are left out of the gap.", "check_against_measurements": "This method missed its check: for six elements, differences between mean shifts were 0.32 V off, where 0.25 was allowed and predicting no change gives 0.44. That supports a large change's direction, and not its size. The other quantities are unchecked. No measured shift was compared for Sm.", "limits": "There is no silicon channel, gate metal or fixed charge, and the layer was put at the interface by hand. The potentials have no explicit long-range electrostatics. PET-MAD's energies favour large dipoles more than r²SCAN's do, so it probably exaggerates differences between layers. The slab's free faces can set its gap. The melt's height is fixed by an assumed volume for each oxide, which the added thickness mostly repeats.", "note": "This is one small glass. Its step scatters from glass to glass by 0.6 to 1.2 V, depending on the layer, so only the mean of many is a prediction. A state's shares are as our DFT code divides it among the atoms, and another division would give other shares.", "caution": "Some of these results are doubtful; see the notes after them.", "zero_of_the_shifts": "The blank only adds HfO₂ to HfO₂, which should shift nothing, yet its vacuum step lies 0.26 ± 0.05 V from that of the stack with no layer, for an unknown cause. So the zero of these shifts is unsure by about that much, and those from the blank were mostly more negative than the measured ones.", "threshold_shift_of_all_cells_V": {"mean": -0.612, "standard_error": 0.08, "cells": 127, "mean_from_the_stack_with_no_layer": -0.344}, "r2SCAN": {"vacuum_step_hafnia_less_silica_eV": -0.683, "slab_gap_eV": 4.121, "highest_filled_state_shares": {"Si": 0.03, "O": 0.94, "Hf": 0.0, "Sm": 0.03}, "lowest_empty_state_shares": {"Si": 0.06, "O": 0.53, "Hf": 0.14, "Sm": 0.27}, "threshold_shift_V": -0.944, "largest_force_left_eV_per_angstrom": 0.08, "dopants": {"Sm": {"effective_coordination_number": 5.72, "oxygen_bond_angstrom": 2.353, "share_of_its_oxygens_on_Si": 0.43, "share_of_its_oxygens_on_Hf": 0.57}}, "Si_O_Si_bridges": 42, "oxygens_on_one_Si": 12, "O_O_bonds": 0}, "structure_from_the_learned_potentials": {"cell_angstrom": [10.5, 10.5, 29.0], "elements": "Si Si O O Si O O Si O Si Si Si O O O O Si Si O O O O Si O O O O O Si O Si O O O O O Si O Si O Si O O O O O O O O O Si O Si Si Si Si O Si O O O O O Si Si O O O O O O Si O O O O O O Hf O O O O O Hf O O Hf O Hf O O Hf O O O Hf Hf O Hf Hf O O Hf O O O O Hf Hf O Hf Hf Hf O O O O Hf O O O O O O O Hf O Hf Hf O O Hf O O O O Hf Hf Hf O Hf O O Sm O Sm O Sm O O O Sm Sm O O Sm O O O O O Sm Sm", "tags": "10011110111001011101001010100101101010011100011111101000111000010011101011221221211222222111112112122221121222212121111222111111212221212121112211111111111111111111", "positions_angstrom": [[4.414, 3.308, 13.571], [10.06, 7.42, 6.363], [2.42, 7.739, 7.502], [3.552, 8.179, 9.902], [0.296, 0.864, 14.479], [0.687, 3.486, 9.548], [6.619, 4.487, 10.7], [6.4, 3.985, 6.91], [5.631, 9.544, 10.425], [2.34, 1.657, 12.184], [8.435, 2.093, 11.341], [7.18, 6.887, 6.057], [9.618, 8.591, 7.415], [3.84, 2.007, 12.726], [2.889, 2.609, 8.426], [0.754, 9.543, 10.158], [0.362, 3.308, 11.11], [7.825, 4.416, 9.627], [6.654, 5.325, 5.967], [10.224, 4.642, 11.82], [2.307, 5.9, 5.706], [6.117, 7.909, 5.326], [5.17, 5.102, 11.02], [0.992, 3.598, 6.9], [4.119, 4.388, 10.047], [8.722, 7.001, 5.497], [0.104, 7.116, 10.991], [6.251, 1.048, 8.474], [8.091, 9.01, 7.78], [4.879, 4.566, 12.526], [3.432, 8.661, 8.352], [2.308, 1.003, 10.688], [1.5, 0.855, 13.303], [0.709, 1.144, 8.347], [8.497, 3.02, 10.021], [4.889, 4.062, 7.479], [9.451, 6.047, 11.293], [2.571, 5.163, 8.18], [4.986, 8.916, 5.951], [0.836, 8.714, 12.883], [1.621, 0.178, 9.403], [9.066, 9.076, 11.764], [0.806, 8.001, 5.459], [0.138, 6.085, 7.124], [6.625, 2.439, 6.329], [5.86, 6.576, 14.207], [7.353, 0.916, 11.009], [8.205, 7.766, 16.006], [10.065, 1.903, 11.448], [8.803, 5.657, 9.851], [4.798, 8.233, 10.948], [2.778, 10.134, 8.345], [0.081, 8.717, 11.428], [1.266, 2.675, 8.235], [3.678, 4.028, 8.546], [6.469, 0.862, 6.849], [5.364, 6.696, 10.859], [5.374, 8.149, 13.97], [9.998, 6.345, 14.391], [7.447, 4.266, 8.109], [7.717, 10.283, 6.793], [4.834, 8.659, 7.558], [3.55, 8.438, 5.265], [6.732, 0.05, 9.768], [1.484, 5.181, 6.954], [7.299, 7.582, 7.543], [1.694, 3.179, 12.059], [7.9, 9.566, 9.255], [7.947, 2.704, 12.745], [5.354, 0.035, 5.924], [4.519, 8.41, 12.539], [2.321, 7.546, 5.887], [5.486, 9.865, 17.819], [2.347, 6.426, 14.556], [3.695, 4.399, 23.684], [6.14, 7.893, 23.732], [7.789, 1.009, 20.033], [6.46, 6.141, 21.92], [7.577, 0.893, 22.2], [2.572, 2.746, 18.055], [3.739, 6.138, 21.724], [8.183, 7.877, 19.935], [2.556, 7.736, 20.022], [8.994, 9.641, 21.723], [7.578, 4.392, 22.206], [8.948, 7.894, 23.68], [3.694, 0.894, 23.675], [2.329, 7.89, 22.201], [6.136, 0.889, 23.725], [9.616, 6.409, 16.332], [8.025, 9.93, 18.033], [10.424, 2.448, 14.773], [9.132, 9.808, 19.645], [0.437, 4.66, 16.376], [8.942, 0.895, 23.676], [7.692, 1.499, 16.061], [1.563, 7.866, 18.151], [10.242, 6.141, 23.309], [10.387, 4.304, 19.773], [2.329, 4.392, 22.206], [4.994, 9.639, 23.303], [6.459, 2.643, 21.917], [1.214, 9.642, 21.922], [9.119, 2.922, 16.302], [2.577, 4.453, 20.02], [6.139, 4.388, 23.735], [10.353, 0.956, 19.797], [8.988, 2.646, 21.723], [4.991, 6.14, 23.311], [2.326, 0.893, 22.204], [3.738, 2.649, 21.725], [9.118, 6.0, 19.67], [7.58, 7.891, 22.205], [3.948, 2.627, 19.548], [1.21, 6.141, 21.914], [0.115, 6.385, 18.405], [5.819, 2.92, 14.248], [8.238, 4.545, 15.595], [9.278, 2.609, 19.652], [8.946, 4.399, 23.681], [3.742, 9.639, 21.719], [1.209, 2.642, 21.914], [5.182, 0.942, 19.731], [5.14, 7.855, 19.527], [5.419, 2.735, 17.961], [7.792, 4.431, 20.107], [1.309, 4.332, 18.274], [2.687, 0.862, 19.983], [10.241, 9.641, 23.31], [3.99, 6.167, 19.53], [0.89, 7.889, 23.731], [0.885, 0.893, 23.733], [4.991, 2.642, 23.31], [5.116, 4.46, 19.836], [0.889, 4.389, 23.732], [5.391, 5.936, 17.605], [3.698, 7.892, 23.674], [4.136, 9.674, 19.457], [10.24, 2.642, 23.308], [6.51, 4.411, 18.399], [7.97, 2.883, 18.113], [6.625, 0.984, 18.208], [6.465, 9.64, 21.912], [8.988, 6.143, 21.723], [4.078, 5.952, 15.669], [10.469, 2.591, 17.838], [1.359, 0.746, 18.111], [2.807, 9.469, 17.926], [7.221, 0.961, 14.089], [0.25, 9.195, 18.747], [1.044, 0.154, 15.734], [3.36, 3.984, 14.587], [1.08, 4.76, 14.215], [6.816, 8.025, 17.802], [2.731, 6.023, 17.827], [9.367, 0.132, 14.113], [8.843, 8.307, 13.787], [4.24, 8.296, 15.137], [0.729, 7.796, 16.31], [8.294, 6.324, 12.386], [8.054, 5.888, 17.977], [6.612, 9.226, 13.955], [1.988, 8.581, 14.676], [7.245, 4.776, 13.65]]}, "structure_after_r2SCAN": {"cell_angstrom": [10.5, 10.5, 29.0], "elements": "Si Si O O Si O O Si O Si Si Si O O O O Si Si O O O O Si O O O O O Si O Si O O O O O Si O Si O Si O O O O O O O O O Si O Si Si Si Si O Si O O O O O Si Si O O O O O O Si O O O O O O Hf O O O O O Hf O O Hf O Hf O O Hf O O O Hf Hf O Hf Hf O O Hf O O O O Hf Hf O Hf Hf Hf O O O O Hf O O O O O O O Hf O Hf Hf O O Hf O O O O Hf Hf Hf O Hf O O Sm O Sm O Sm O O O Sm Sm O O Sm O O O O O Sm Sm", "tags": "10011110111001011101001010100101101010011100011111101000111000010011101011221221211222222111112112122221121222212121111222111111212221212121112211111111111111111111", "positions_angstrom": [[4.479, 3.351, 13.496], [10.06, 7.42, 6.363], [2.42, 7.739, 7.502], [3.547, 8.186, 9.899], [0.374, 0.969, 14.362], [0.69, 3.515, 9.51], [6.691, 4.566, 10.696], [6.4, 3.985, 6.91], [5.606, 9.583, 10.423], [2.433, 1.695, 12.101], [8.486, 2.078, 11.285], [7.18, 6.887, 6.057], [9.618, 8.591, 7.415], [3.94, 2.05, 12.617], [2.889, 2.609, 8.426], [0.824, 9.519, 10.026], [0.39, 3.315, 11.067], [7.872, 4.417, 9.606], [6.654, 5.325, 5.967], [10.258, 4.664, 11.747], [2.307, 5.9, 5.706], [6.117, 7.909, 5.326], [5.218, 5.15, 10.99], [0.992, 3.598, 6.9], [4.178, 4.409, 10.019], [8.722, 7.001, 5.497], [0.216, 7.12, 10.838], [6.251, 1.048, 8.474], [8.091, 9.01, 7.78], [4.887, 4.63, 12.482], [3.432, 8.661, 8.352], [2.366, 1.01, 10.63], [1.614, 0.878, 13.217], [0.709, 1.144, 8.347], [8.514, 3.001, 9.965], [4.889, 4.062, 7.479], [9.544, 6.081, 11.142], [2.571, 5.163, 8.18], [4.986, 8.916, 5.951], [0.878, 8.743, 12.723], [1.65, 0.202, 9.367], [9.141, 9.142, 11.535], [0.806, 8.001, 5.459], [0.138, 6.085, 7.124], [6.625, 2.439, 6.329], [6.025, 6.672, 14.067], [7.372, 0.925, 10.985], [8.437, 7.932, 15.894], [10.117, 1.902, 11.386], [8.906, 5.625, 9.723], [4.79, 8.264, 10.941], [2.778, 10.134, 8.345], [0.143, 8.725, 11.272], [1.266, 2.675, 8.235], [3.678, 4.028, 8.546], [6.469, 0.862, 6.849], [5.391, 6.747, 10.837], [5.483, 8.213, 13.9], [10.035, 6.388, 14.262], [7.447, 4.266, 8.109], [7.717, 10.283, 6.793], [4.834, 8.659, 7.558], [3.55, 8.438, 5.265], [6.726, 0.057, 9.764], [1.484, 5.181, 6.954], [7.299, 7.582, 7.543], [1.755, 3.2, 11.966], [7.868, 9.555, 9.245], [8.031, 2.753, 12.66], [5.354, 0.035, 5.924], [4.503, 8.459, 12.534], [2.321, 7.546, 5.887], [5.715, 10.129, 17.672], [2.531, 6.536, 14.349], [3.985, 4.615, 23.54], [6.43, 8.109, 23.588], [8.07, 1.212, 19.907], [6.75, 6.358, 21.776], [7.867, 1.11, 22.056], [2.856, 3.002, 17.904], [4.029, 6.354, 21.579], [8.45, 8.079, 19.791], [2.791, 7.918, 19.868], [9.284, 9.857, 21.579], [7.867, 4.609, 22.062], [9.238, 8.11, 23.536], [3.984, 1.11, 23.531], [2.618, 8.107, 22.057], [6.425, 1.105, 23.58], [9.838, 6.572, 16.24], [8.296, 10.167, 17.892], [10.536, 2.561, 14.621], [9.396, 9.998, 19.501], [0.6, 4.812, 16.25], [9.231, 1.112, 23.532], [7.894, 1.668, 16.015], [1.83, 8.054, 18.002], [10.532, 6.357, 23.165], [10.655, 4.502, 19.668], [2.618, 4.609, 22.062], [5.283, 9.855, 23.159], [6.749, 2.86, 21.773], [1.504, 9.858, 21.778], [9.339, 3.093, 16.229], [2.846, 4.676, 19.879], [6.429, 4.604, 23.591], [10.625, 1.137, 19.664], [9.277, 2.863, 21.579], [5.28, 6.356, 23.167], [2.615, 1.109, 22.06], [4.028, 2.865, 21.581], [9.396, 6.2, 19.543], [7.87, 8.107, 22.061], [4.224, 2.85, 19.405], [1.499, 6.357, 21.77], [0.401, 6.558, 18.287], [5.879, 3.013, 14.194], [8.36, 4.658, 15.578], [9.561, 2.795, 19.538], [9.236, 4.615, 23.537], [4.031, 9.855, 21.575], [1.498, 2.858, 21.77], [5.463, 1.175, 19.61], [5.362, 8.091, 19.432], [5.68, 2.964, 17.818], [8.066, 4.648, 19.975], [1.55, 4.544, 18.161], [2.979, 1.072, 19.831], [10.53, 9.857, 23.166], [4.258, 6.369, 19.404], [1.18, 8.105, 23.587], [1.174, 1.109, 23.589], [5.28, 2.858, 23.166], [5.393, 4.66, 19.731], [1.178, 4.605, 23.587], [5.64, 6.134, 17.555], [3.987, 8.108, 23.53], [4.389, 9.915, 19.315], [10.529, 2.858, 23.164], [6.784, 4.61, 18.291], [8.228, 3.07, 18.022], [6.902, 1.204, 18.089], [6.754, 9.856, 21.768], [9.277, 6.36, 21.579], [4.209, 5.959, 15.609], [10.721, 2.816, 17.724], [1.614, 0.943, 17.914], [3.085, 9.628, 17.755], [7.243, 1.057, 14.062], [0.495, 9.35, 18.592], [1.118, 0.286, 15.623], [3.397, 3.96, 14.508], [1.191, 4.84, 14.013], [7.018, 8.219, 17.67], [2.977, 6.196, 17.676], [9.467, 0.251, 13.96], [8.945, 8.392, 13.64], [4.453, 8.363, 15.142], [0.955, 7.912, 16.154], [8.392, 6.446, 12.189], [8.35, 6.057, 17.842], [6.68, 9.304, 13.81], [2.206, 8.761, 14.486], [7.44, 4.888, 13.567]]}, "notes_on_the_results": {"known_limit": "Where our DFT code holds a lanthanide's 4f shell in the core, it uses pslibrary's PAW files with an added f projector. That projector was set by agreement with VASP, so a repeat in VASP isn't wholly independent. "}, "run_times": ["melt and quench of 2 cells with the learned potential PET-MAD, 64 runs (164 atoms): 2,172 to 5,386 s each on 4 vCPUs (AMD EPYC, Intel Xeon).", "r²SCAN relaxation in our DFT code, 128 runs (164 atoms): 154 to 1,190 s each on 16 vCPUs (AMD EPYC, Intel Xeon).", "HSE06 single point in our DFT code, 4 runs (164 atoms): 457 to 624 s each on 16 vCPUs (AMD EPYC)."]}